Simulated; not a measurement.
{"formula": "RbInSe2", "space_group": "C2/c", "property": "electric field gradients and quadrupole couplings", "method": {"name": "r²SCAN+rVV10", "program": "dft", "known_error": "In our tests on 74 crystals, 83 quadrupole couplings of various elements lay typically 10% from the measured ones, and within 25% four times in five, though small ones can be far off."}, "notes": ["The gradients are for atoms at rest. Vzz is the tensor's principal value of largest size. A coupling is the size of eQVzz/h, for the isotope's tabulated quadrupole moment Q (Stone, IAEA, INDC(NDS)-0833, 2021). A site's number counts its element's sites in the structure's order.", "Spin–orbit coupling is left out, which can move the gradients at and beside In. In our tests it moved some heavy elements' by next to nothing, and Bi's in Bi₂Se₃ by over half.", "The remaining notes are on the crystal's structure and ground state.", "The gap in r²SCAN+rVV10 is typically 20 to 30% too narrow, by our tests."], "structure": {"cell": {"a": 11.515, "b": 11.514, "c": 16.234, "beta": 100.15}, "sites": [["Rb", "8f", 0.0343, 0.1865, 0.3899], ["Rb", "8f", 0.2167, 0.437, 0.1152], ["In", "8f", 0.1018, 0.1884, 0.6598], ["In", "8f", 0.1469, 0.4372, 0.8396], ["Se", "4e", 0, 0.4234, 0.25], ["Se", "4e", 0, 0.9506, 0.25], ["Se", "8f", 0.0479, 0.313, 0.94], ["Se", "8f", 0.2025, 0.0619, 0.5605], ["Se", "8f", 0.2365, 0.1872, 0.2505]], "relaxed_in": "r²SCAN+rVV10", "starting_structure": "a measured one from the Crystallography Open Database"}, "values": {"sites": {"Rb1": {"Vzz_1e21_V_per_m2": -2.11, "asymmetry": 0.34, "isotope": "87Rb", "quadrupole_coupling_size_MHz": 6.81, "highest_NQR_line_MHz": 3.47}, "Rb2": {"Vzz_1e21_V_per_m2": -1.53, "asymmetry": 0.79, "isotope": "87Rb", "quadrupole_coupling_size_MHz": 4.93, "highest_NQR_line_MHz": 2.71}, "In1": {"Vzz_1e21_V_per_m2": 1.93, "asymmetry": 0.13, "Vzz_axis": "at 63° to its shortest bond (to Se)", "isotope": "115In", "quadrupole_coupling_size_MHz": 36.0, "highest_NQR_line_MHz": 6.0}, "In2": {"Vzz_1e21_V_per_m2": 2.05, "asymmetry": 0.12, "Vzz_axis": "at 62° to its shortest bond (to Se)", "isotope": "115In", "quadrupole_coupling_size_MHz": 38.3, "highest_NQR_line_MHz": 6.37}, "Se1": {"Vzz_1e21_V_per_m2": -23.9, "asymmetry": 0.45}, "Se2": {"Vzz_1e21_V_per_m2": -23.8, "asymmetry": 0.46}, "Se3": {"Vzz_1e21_V_per_m2": -24.2, "asymmetry": 0.43}, "Se4": {"Vzz_1e21_V_per_m2": -22.5, "asymmetry": 0.55}, "Se5": {"Vzz_1e21_V_per_m2": -23.9, "asymmetry": 0.45}}}, "ground_state": {"method": "r²SCAN+rVV10", "program": "dft", "energy_above_hull_meV_per_atom": 0, "magnetic_order": "none"}, "notes_on_the_results": {"notes": ["By Löwdin's projections, In1's p orbital along the axis of Vzz holds 0.52 electrons, and the two across it 0.56 each on average; In2's p orbital along the axis of Vzz holds 0.52 electrons, and the two across it 0.56 each on average. These counts move charge from anions to cations, so they compare only between sites with like neighbours, and to about 0.03 electron. In our tests an imbalance of under 0.2 electron followed the gradient poorly."]}, "run_times": {"this_property": ["r²SCAN+rVV10 single point with electric field gradients (32 atoms, 48 k-points): 38 s on 16 vCPUs (AMD EPYC).", "r²SCAN+rVV10 single point (32 atoms, 48 k-points): 64 s on 16 vCPUs (AMD EPYC).", "Together these used 27 vCPU-minutes."]}}